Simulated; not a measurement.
{"formula": "Cu2C2N3H2Br2", "space_group": "C2/c", "property": "effective masses", "method": {"name": "r²SCAN without spin–orbit coupling or phonons, as the bare bands' conductivity masses, averaged over each edge's carriers at 300 K", "program": "The DFT code and BoltzTraP2 26.3.1", "known_error": "We have no test on magnets or on bands as narrow as its electrons' and holes', whose masses depend strongly on the functional, and whose real carriers often hop as small polarons."}, "notes": ["A carrier's mass is the harmonic mean over directions.", "The distance to the next band is the least at one k-point, among the states within 0.1 eV of the edge.", "The masses are averaged over magnetic domains.", "The moments are held in their order, which a real crystal may have lost at 300 K. Another order, even of nearly the same energy, can halve or double a heavy mass.", "The remaining notes are on the crystal's structure and ground state.", "r²SCAN binds monovalent Cu in halides too weakly against divalent Cu and the metal, by 0.3 to 0.5 eV for each Cu atom in our tests against measurement. So it makes the real CuCl, CuBr and CuI unstable, and halides with less Cu too stable.", "r²SCAN can choose the wrong magnetic order, or give one to a crystal that really has none."], "caution": "Some of these results are doubtful; see the notes after them.", "structure": {"cell": {"a": 9.761, "b": 12.402, "c": 7.018, "beta": 131.25}, "sites": [["Cu", "4a", 0, 0, 0], ["Cu", "4e", 0, 0.4552, 0.25], ["C", "8f", 0.0062, 0.2321, 0.4062], ["N", "4e", 0, 0.2994, 0.25], ["N", "8f", 0.0038, 0.1299, 0.3506], ["H", "8f", 0.012, 0.2578, 0.5578], ["Br", "8f", 0.2391, 0.4246, 0.0484]], "relaxed_in": "r²SCAN", "starting_structure": "a measured one from the Crystallography Open Database"}, "values": {"electron_mass_mₑ": 15, "electron_masses_by_direction_mₑ": {"at 20° from the normal to the ab plane": 8.7, "along b": 23, "along [10−1]": 26}, "electron_density_of_states_mass_mₑ": 14, "effective_density_of_conduction_states_at_300_K_per_cm3": 1.3e+21, "distance_to_the_next_conduction_band_of_its_spin_eV": 0.0, "hole_mass_mₑ": 10, "hole_masses_by_direction_mₑ": {"normal to the bc plane": 5.1, "along c": 16, "along b": 35}, "hole_density_of_states_mass_mₑ": 11, "effective_density_of_valence_states_at_300_K_per_cm3": 9.7e+20, "distance_to_the_next_valence_band_of_its_spin_eV": 0.0}, "ground_state": {"method": "r²SCAN", "program": "dft", "energy_above_hull_meV_per_atom": 151, "magnetic_order": "antiferromagnetic"}, "notes_on_the_results": {"notes": ["The gap of these bands, 0.52 eV, is well under HSE06's, 1.65, but HSE06 can overstate the gaps of such compounds, so either may be the nearer.", "The magnetic cell is twice as large as the crystal's primitive cell. That folds the bands, so the next band can be the same one, brought from another wavevector.", "The remaining notes are on the crystal's structure and ground state.", "Without a U, the gap in r²SCAN of a compound with moments on an open d shell can be several times too narrow."]}, "run_times": {"this_property": ["r²SCAN single point with band energies, 8 runs (44 atoms, 64 k-points, spin-polarised): from 31 s (bands at 1 k-point) to 4.0 min (bands at 160 k-points) on 16 vCPUs, summing to 18 min.", "BoltzTraP2, band interpolation and Boltzmann transport (44 atoms, 22 bands, 366 irreducible k-points): 6 s on 4 vCPUs (AMD EPYC).", "Together these used 4.7 vCPU-hours."]}}